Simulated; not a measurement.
{"formula": "La4Bi2PSe", "space_group": "P2/m", "property": "orbital make-up of the electronic states", "method": {"name": "r²SCAN+rVV10, with Löwdin's projections of the states", "program": "our DFT code", "known_error": "In our tests on 61 crystals, our DFT code and VASP agreed within 0.05 eV on a centre and 1 point on a share nine times in ten, but another choice of orbitals often changes a share by 10 to 60% of itself, and typically moves a centre by 0.1 eV, or by 0.3 for an early metal's d and 0.7 for a metal's p."}, "notes": ["Our DFT code projects the states on free atoms' orbitals, made orthogonal by Löwdin's method, and our own script averages over energy, so counts and shares are approximate.", "A shell's centre is the mean energy of the middle 80% of its filled states, over all its element's atoms, and its marks are the means around their 10% and 90% points. Its count includes its share of the bonds, so a formally empty shell has one too.", "Energies are from the Fermi level, and states are counted down to −12 eV, or −17 for La 5d, Bi 6s, Bi 6p, P 3p and Se 4p. A shell may have gaps between its marks, so its centre is a mean and needn't be a level. Weight in a distant band can pull a mark far out, and the centre too.", "Densities of states are of both spins, and are converged to about 5%, except beside narrow peaks and in dips. Those at the Fermi level are averaged over about 0.1 eV, so beside a steep edge they take in its tail.", "The rest of the states lies in shells that aren't named, such as most elements' outer s, or in no orbital, as between the atoms. Most metals' empty p shells aren't projected on, so their neighbours' counts and shares take in part of that weight.", "The d shell of La is wide enough to take in part of the neighbours' states, so its weight in the filled states and at the Fermi level can be too high.", "The f shell of La is empty in the free atom, so its count is mixed in from other states, and its weight in the filled states and at the Fermi level depends much on the projection.", "These states are calculated without spin–orbit coupling, which would split Bi 6p and Se 4p."], "values": {"filled_shells": {"La 5d": {"electrons_per_atom": 2.0, "centre_eV": null, "lower_mark_eV": null, "upper_mark_eV": -0.8}, "La 4f": {"electrons_per_atom": 0.2, "centre_eV": -1.89, "lower_mark_eV": -4.6, "upper_mark_eV": -0.5}, "Bi 6s": {"electrons_per_atom": 1.6, "centre_eV": -10.6, "lower_mark_eV": -10.8, "upper_mark_eV": -10.3}, "Bi 6p": {"electrons_per_atom": 3.6, "centre_eV": -2.03, "lower_mark_eV": -3.1, "upper_mark_eV": -1.2}, "P 3p": {"electrons_per_atom": 3.9, "centre_eV": -2.62, "lower_mark_eV": -3.2, "upper_mark_eV": -1.7}, "Se 4p": {"electrons_per_atom": 4.5, "centre_eV": -4.22, "lower_mark_eV": -4.6, "upper_mark_eV": -3.2}}, "states_at_the_fermi_level_per_eV_per_atom": 0.32, "mean_states_per_eV_per_atom_in_ranges_from_the_fermi_level": {"−1.5 to 0 eV": 0.32, "−0.3 to 0 eV": 0.25, "0 to 0.3 eV": 0.46, "0 to 1.5 eV": 0.77}, "shares_at_the_fermi_level_percent": {"La 5d": 72, "La 4f": 11, "Bi 6p": 8, "P 3p": 2, "Se 4p": 2, "the rest": 4}, "states_at_the_fermi_level_per_eV_per_atom_of_its_element": {"La 5d": 0.46, "La 4f": 0.073, "Bi 6s": 0.001, "Bi 6p": 0.1, "P 3p": 0.061, "Se 4p": 0.04}}, "structure": {"cell": {"a": 7.759, "b": 4.477, "c": 7.779, "beta": 109.26}, "sites": [["La", "2m", 0.2363, 0, 0.7284], ["La", "2n", 0.2487, 0.5, 0.2676], ["Bi", "1a", 0, 0, 0], ["Bi", "1e", 0.5, 0.5, 0], ["P", "1f", 0, 0.5, 0.5], ["Se", "1g", 0.5, 0, 0.5]], "relaxed_in": "r²SCAN+rVV10", "starting_structure": "a calculated one from the Alexandria database"}, "ground_state": {"method": "r²SCAN+rVV10", "program": "our DFT code", "energy_above_hull_meV_per_atom": 51, "magnetic_order": "none"}, "notes_on_the_results": {"notes": ["Part of La 5d lies far down, among the s bands, which pull its lower mark down to −8.0 eV, and can pull its centre too, which comes out at −2.70 eV, so neither is given as a value.", "Within 1.5 eV of the Fermi level the density of states, per eV and atom and averaged over about 0.1 eV, is highest (1.80) at the upper end of that range. Within 1.5 eV of the Fermi level it is lowest (0.074) at −0.70 eV."]}, "run_times": {"this_property": ["Our DFT code, r²SCAN+rVV10 single point with density of states (8 atoms, 200 k-points, 1,215-point k-mesh for the density of states): 44 s on 16 vCPUs (AMD EPYC)."]}}